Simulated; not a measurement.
{"formula": "Y6Mg23Ru", "space_group": "Fm-3m", "property": "relaxed structure and formation energy", "method": {"name": "r²SCAN", "program": "dft", "known_error": "On alloys and other crystals with few anions or none in our tests, it missed measured formation enthalpies by 0.05 eV per atom and volumes by 1.5% on average. Its competing phases and elements may have used any of our builds. Put on one zero, their energies agreed within 0.13 meV per atom in nine of ten, but about one magnetic run in fifty ended in another state."}, "notes": ["A learned potential took the relaxation's first steps, and DFT finished it. No distortion of lower symmetry was looked for, except any that an order of spins or orbitals brings, so the crystal may be unstable against one.", "The hull is built from a list of measured and predicted phases of these elements, in the same method. Most of those were relaxed by a learned potential and then loosely by DFT, which in a few left the potential's cell as it was.", "In our tests the cohesive energies of 22 transition metals missed by 0.4 eV per atom on average, and a compound carries its elements' errors in proportion.", "The states at the Fermi level are averaged over about 0.1 eV.", "A label such as Mg1 counts that element's sites, in the structure's order.", "The formation energy is relative to hcp Y (ferromagnetic in r²SCAN, unlike the real metal; the moments lower that metal by about 40 meV per Y atom), hcp Mg and hcp Ru.", "Our list of phases has no other structure of this formula, so none was compared."], "values": {"formation_energy_eV_per_atom": -0.113, "energy_above_hull_meV_per_atom": 0, "cohesive_energy_eV_per_atom": 2.46, "band_gap_eV": 0.0, "states_at_fermi_level_per_eV_per_atom": 0.67, "unenhanced_sommerfeld_coefficient_mJ_per_K2_per_mol_of_atoms": 1.57, "density_g_per_cm3": 2.71, "volume_Å3_per_atom": 24.35, "magnetic_order": "none", "dimensions_of_bonding": 3, "is_polar": false, "nearest_neighbours_Å": {"Y–Ru": 2.75, "Mg–Mg": 2.92}, "neighbours": {"Y": "1 Ru at 2.75 Å and 12 Mg (4 at 3.45, 4 at 3.62 and 4 at 3.67 Å)", "Mg1": "8 Mg at 2.98 Å [cube]", "Mg2": "8 Mg (4 at 2.92 and 4 at 3.14 Å) and 4 Y at 3.67 Å [icosahedron]", "Mg3": "10 Mg at 2.98 to 3.44 Å and 3 Y at 3.62 Å", "Mg4": "9 Mg (3 at 2.92, 3 at 3.16 and 3 at 3.23 Å) and 3 Y at 3.45 Å [icosahedron]", "Ru": "6 Y at 2.75 Å [octahedron]"}, "shortest_distances_of_other_pairs_Å": {"Y–Y": 3.89}, "lowest_mixture_of_other_formulas": [{"formula": "Y2Mg7", "space_group": "Cmcm", "share_of_atoms": 0.71, "formation_energy_eV_per_atom": -0.092, "structure_is_by_analogy": true}, {"formula": "YMg20Ru2", "space_group": "Fd-3m", "share_of_atoms": 0.188, "formation_energy_eV_per_atom": -0.081, "structure_is_by_analogy": true}, {"formula": "Y2Mg3Ru", "space_group": "P4/mmm", "share_of_atoms": 0.102, "formation_energy_eV_per_atom": -0.208, "structure_is_by_analogy": true}], "energy_above_that_mixture_meV_per_atom": -12}, "structure": {"cell": {"a": 14.297}, "sites": [["Y", "24e", 0.3078, 0, 0], ["Mg", "4a", 0, 0, 0], ["Mg", "24d", 0, 0.25, 0.25], ["Mg", "32f", 0.1203, 0.1203, 0.1203], ["Mg", "32f", 0.33, 0.33, 0.33], ["Ru", "4b", 0.5, 0.5, 0.5]], "relaxed_in": "r²SCAN", "before_relaxation": {"source": "a guess, made by putting other elements into another crystal's structure, and relaxing or resizing it with learned potentials", "space_group": "Fm-3m", "cell": {"a": 14.307}, "sites": [["Y", "24e", 0.3079, 0, 0], ["Mg", "4a", 0, 0, 0], ["Mg", "24d", 0, 0.25, 0.25], ["Mg", "32f", 0.1197, 0.1197, 0.1197], ["Mg", "32f", 0.3292, 0.3292, 0.3292], ["Ru", "4b", 0.5, 0.5, 0.5]]}}, "notes_on_the_results": {"notes": ["The relaxed crystal is itself among the listed phases, one built by analogy with a form of La₆Mg₂₃Sb.", "No lower state came from starting with parallel or opposed spins."]}, "run_times": {"relaxation_and_ground_state": ["The learned potential PET-MAD, first guess at the structure, which DFT may not use (30 atoms): 10 s on 4 vCPUs (AMD EPYC).", "r²SCAN single point, 2 runs (30 atoms): 10 s (4×4×4 k-mesh, light settings) and 31 s (16 k-points, spin-polarised) on 4 vCPUs (AMD EPYC).", "r²SCAN single point, 8 runs: from 6 s (30 atoms, 5×5×5 k-mesh) to 30 s (60 atoms, 32 k-points, spin-polarised, light settings) on 16 vCPUs, summing to 2.1 min.", "r²SCAN relaxation (30 atoms, 4×4×4 k-mesh, 5 steps): 11 s on 16 vCPUs (AMD EPYC).", "r²SCAN single point with band energies (30 atoms, 4×4×4 k-mesh, bands at 32 k-points): 11 s on 16 vCPUs (AMD EPYC).", "Together these used 43 vCPU-minutes."]}}